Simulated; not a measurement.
{"material": "Fm-3m Co₂FeSi(110) on I4/mmm Pt₂Si(112)", "family": "joints between two conductors", "design": {"substrate": "Pt2Si", "film": "Co2FeSi", "fit": 1}, "method": "One abrupt interface between two stoichiometric slabs in vacuum, at 0 K, with the film strained to the substrate. Indices are on the axes of each space group's standard setting. Each crystal was relaxed beforehand in r²SCAN+rVV10 in VASP. The learned potential PET-MAD ranked its faces and endings, and with D3 chose the arrangement, and but for magnetic metals and some other magnets set the film's thinning and inner displacements and each slab's far face, which DFT holds as they are. r²SCAN+rVV10 in our DFT code (PAW, 480 eV, dipole correction) relaxed up to 6 Å on each side of the interface, and the same atoms of each slab alone, for up to three pairs of endings. The values are those of the pair with the highest work of separation less the cost of its two cuts, which is the potential's less what the bare slabs gain in DFT.", "check_against_measurements": {"summary": "The works were compared with published values for 30 pairs. The 6 pairs of solid elements, whose values rest on estimated surface energies, were 0.27 J/m² off (root mean square), but the 24 of a metal on a carbide, nitride or boride, mostly measured as liquid drops and then raised by 28% (the median by which the solid metals' calculated surface energies exceed their liquids' measured surface tensions), were 1.3 J/m² too high on average, and their differences hardly beat predicting none (1.15 against 1.26 J/m²). The work functions of 41 faces, nearly all of elements, were 0.31 eV off, and 0.11 eV too low on average. Works between other compounds, and the distance, are unchecked. About a fifth of the library was added after this comparison: most of its magnets, ordered alloys and semimetals, every crystal of over 24 atoms, and those with Pr, Nd or a noble gas.", "properties": {"work of separation": {"bar": "missed, with an error in a change of 1.18 J/m², against a bar of 0.45 and 1.44 for predicting no change", "least_change_taken_as_resolved": "1.45 J/m²"}, "contact potential": {"bar": "missed, with an error in a change of 0.41 eV, against a bar of 0.30 and 0.82 for predicting no change", "least_change_taken_as_resolved": "0.45 eV"}}}, "warnings": ["r²SCAN often makes a magnetic metal's moments too large, as it may Co₂FeSi's.", "Nothing tests how far the two crystals would react in time, or whether this interface could be grown. Other faces, endings or oxygen contents can give very different values."], "substrate": {"formula": "Pt2Si", "space_group": "I4/mmm", "lattice_lengths_A": [3.938, 3.938, 5.954], "face": "(112)", "cells_in_the_ending": 1, "outer_planes_before_relaxing": "Pt₂Si, Pt₂Si at 2.0 Å", "on_the_relaxed_bare_face": "each element's outermost atom lies at a depth of 0.0 Å for Si and 0.1 Å for Pt", "bare_work_function_eV": 5.3}, "film": {"formula": "Co2FeSi", "space_group": "Fm-3m", "lattice_lengths_A": [5.587, 5.587, 5.587], "face": "(110)", "cells_in_the_ending": 1, "outer_planes_before_relaxing": "Co₂FeSi, Co₂FeSi at 2.0 Å", "on_the_relaxed_bare_face": "each element's outermost atom lies at a depth of 0.0 Å for Fe, 0.0 Å for Si and 0.1 Å for Co", "note": "The lattice lengths are the unstrained crystal's, and the bare levels the strained film's.", "bare_work_function_eV": 4.92}, "fit": "1 cell of Co₂FeSi(110) on 1 of Pt₂Si(112), with [1-10] along [11-1], in 22.7 Å² and 42 atoms; the film is strained by +3.2% and −0.3% in the plane and −1.6% along its normal", "values": {"work_of_separation_J_per_m2": 3.96, "shortest_distance_across_A": 2.4, "contact_potential_eV": -0.38}, "standard_errors": {}, "definitions": {"work_of_separation_J_per_m2": "The energy to part the interface into two relaxed slabs, with the film still strained.", "shortest_distance_across_A": "The shortest distance between an atom of the substrate and one of the film.", "contact_potential_eV": "The film's work function less the substrate's, on the bare faces that join."}, "search": ["the learned potential PET-MAD, with D3's dispersion, relaxed 32 placings, and has a work of separation of 3.90 J/m² for this one", "Pt₂Si ends, before relaxing and in one cell of its face, in Pt₂Si, Pt₂Si at 2.0 Å", "Co₂FeSi ends, before relaxing and in one cell of its face, in Co₂FeSi, Co₂FeSi at 2.0 Å", "the potential has no spin, and was given Ni in place of Co and Cr in place of Fe", "in the search, magnetic Co₂FeSi kept its bulk's structure throughout"], "other_endings": [], "bonding": "shortest distance across 2.40 Å (Co–Si, the film's atom first); contacts within 1.17 times their covalent radii and 0.7 Å of both atoms' shortest: Co–Si 8.8 per nm² at 2.40 Å, Si–Pt 8.8 per nm² at 2.48 Å, Fe–Pt 8.8 per nm² at 2.57 Å, Co–Pt 17.6 per nm² at 2.87–2.88 Å", "magnetism": ["bulk Co₂FeSi is ferromagnetic, with 1.5 µB on Co and 3.1 µB on Fe and 6.0 µB for each formula unit, which came lowest from 10 collinear starts in VASP's r²SCAN before it was relaxed, by 186 meV for each magnetic atom; longer and non-collinear orders weren't tried, and the real crystal's may differ", "in our DFT code's spheres, which differ from VASP's, its magnetic atoms nearest the interface have 1.5 µB on Co and 3.0 µB on Fe, against 1.5 µB on Co and 3.2 µB on Fe at the bare face; inside the slab they have 1.5 µB on Co and 3.1 µB on Fe", "with spins started as in the bulk, the joined cell has 35.6 µB, and its parts 34.8"], "moments_of_the_structures_atoms_bohr_magnetons": [0.0, 0.0, -0.0, 0.0, 0.0, 0.0, 0.01, 0.01, 0.0, 0.02, 0.02, 0.0, 0.03, 0.03, -0.0, 0.08, 0.08, -0.01, 1.6, 1.6, 3.11, -0.05, 1.48, 1.48, 3.03, -0.02, 1.49, 1.49, 3.07, -0.01, 1.51, 1.51, 3.1, -0.0, 1.55, 1.55, 3.09, -0.0, 1.52, 1.52, 3.03, -0.01], "structure": {"cell_A": [[4.076, 0.0, 0.0], [0.0, 5.569, 0.0], [0.0, 0.0, 35.84]], "symbols": "Pt Pt Si Pt Pt Si Pt Pt Si Pt Pt Si Pt Pt Si Pt Pt Si Co Co Fe Si Co Co Fe Si Co Co Fe Si Co Co Fe Si Co Co Fe Si Co Co Fe Si", "substrate_atoms": 18, "positions_from_the_learned_potential_A": [[0.38, 1.43, 7.07], [0.38, 4.14, 7.08], [2.41, 2.79, 6.96], [2.4, 4.19, 9.03], [2.4, 1.39, 9.03], [0.36, 0.0, 8.96], [0.33, 1.39, 11.02], [0.33, 4.18, 11.02], [2.37, 2.79, 11.02], [2.37, 4.18, 13.03], [2.37, 1.39, 13.02], [0.33, 0.0, 13.05], [0.33, 1.39, 15.04], [0.33, 4.18, 15.04], [2.37, 2.79, 15.02], [2.38, 4.17, 17.01], [2.38, 1.41, 17.01], [0.37, 0.01, 17.2], [2.95, 1.39, 28.88], [2.95, 4.18, 28.88], [0.91, 2.79, 28.88], [0.91, 0.0, 28.88], [0.91, 4.18, 26.94], [0.91, 1.39, 26.94], [2.95, 0.0, 26.94], [2.95, 2.79, 26.94], [2.95, 1.39, 24.99], [2.95, 4.18, 24.99], [0.91, 2.79, 24.99], [0.91, 0.0, 24.99], [0.91, 4.18, 23.05], [0.91, 1.39, 23.05], [2.95, 0.0, 23.05], [2.95, 2.79, 23.05], [2.95, 1.39, 21.1], [2.95, 4.18, 21.1], [0.91, 2.79, 21.1], [0.91, 0.0, 21.1], [0.91, 4.18, 19.16], [0.91, 1.39, 19.16], [2.95, 0.0, 19.16], [2.95, 2.79, 19.16]], "relaxed_positions_A": [[0.38, 1.43, 7.07], [0.38, 4.14, 7.08], [2.41, 2.79, 6.96], [2.4, 4.19, 9.03], [2.4, 1.39, 9.03], [0.36, 0.0, 8.96], [0.33, 1.39, 11.02], [0.33, 4.18, 11.02], [2.37, 2.79, 11.02], [2.38, 4.19, 13.02], [2.38, 1.38, 13.02], [0.34, 0.0, 13.03], [0.35, 1.39, 15.04], [0.35, 4.18, 15.04], [2.39, 2.78, 15.01], [2.4, 4.16, 17.04], [2.4, 1.41, 17.04], [0.36, 0.0, 17.1], [2.42, 1.39, 28.86], [2.42, 4.18, 28.86], [0.38, 2.78, 28.86], [0.38, 0.0, 28.86], [0.38, 4.18, 26.92], [0.38, 1.39, 26.92], [2.42, 0.0, 26.92], [2.42, 2.78, 26.92], [2.42, 1.39, 24.98], [2.42, 4.18, 24.98], [0.38, 2.78, 24.98], [0.38, 0.0, 24.98], [0.38, 4.18, 23.01], [0.38, 1.38, 23.01], [2.42, 0.0, 23.02], [2.42, 2.78, 23.03], [2.4, 1.41, 21.07], [2.4, 4.16, 21.07], [0.36, 2.78, 21.02], [0.37, 0.0, 21.03], [0.36, 4.18, 19.07], [0.36, 1.39, 19.07], [2.41, 0.0, 19.18], [2.39, 2.78, 19.1]], "largest_force_eV_per_A": 0.066}, "run_times": ["structure search with the learned potential PET-MAD and D3 (42 atoms): 138 s on 16 vCPUs (AMD EPYC).", "r²SCAN+rVV10 relaxation of a slab in our DFT code, 3 runs (18 to 42 atoms): 22 to 665 s each on 16 vCPUs (AMD EPYC, Intel Xeon).", "r²SCAN+rVV10 single point of a slab in our DFT code, 3 runs (18 to 42 atoms): 16 to 146 s each on 16 vCPUs (AMD EPYC)."]}